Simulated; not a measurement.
{"formula": "Y2Co2Ag", "space_group": "Cmmm", "property": "Bader charges", "method": {"name": "r²SCAN, with Bader's analysis of the density", "program": "our DFT code", "known_error": "In our tests on over 100 crystals, our DFT code's and VASP's mean charges of an element differed by 0.01 e in the median, and by about 0.3 e at most, in perchlorates, where our DFT code's match a calculation with all the electrons."}, "notes": ["A Bader charge is not an oxidation state: in a salt it's usually smaller, and in an alloy it also counts how the atoms share the space.", "Our own script averages the atoms' charges, and gives any maximum of the density on a bond between two like atoms of a non-metal or metalloid to those atoms.", "Electrons between the atoms, as in an electride, count as an atom's unless the density has a maximum there.", "The remaining notes are on the crystal's structure and ground state.", "r²SCAN puts the magnetic metals Cr, Fe and Co too low in energy beside many of their compounds, so one that has been made can seem unstable, most of all where that element is among its competing phases.", "r²SCAN can give a metal moments that are too large, or that the real one lacks, and can choose the wrong order."], "values": {"mean_charges_e": {"Y": 1.61, "Co": -1.0, "Ag": -1.22}, "mean_basin_volumes_Å3": {"Y": 16.4, "Co": 18.9, "Ag": 29.8}}, "structure": {"cell": {"a": 3.809, "b": 13.494, "c": 3.908}, "sites": [["Y", "4i", 0, 0.1325, 0], ["Co", "4j", 0, 0.2908, 0.5], ["Ag", "2c", 0.5, 0, 0.5]], "relaxed_in": "r²SCAN", "starting_structure": "a calculated one from the Alexandria database"}, "ground_state": {"method": "r²SCAN", "program": "our DFT code", "energy_above_hull_meV_per_atom": 46, "magnetic_order": "antiferromagnetic"}, "run_times": {"this_property": ["Our DFT code, r²SCAN single point with Bader charges (10 atoms, 540 k-points, spin-polarised): 42 s on 16 vCPUs (AMD EPYC)."]}}